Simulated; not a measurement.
{"formula": "C2H2BNF4", "space_group": "P2_1", "property": "refractive index and optical absorption", "method": {"name": "r²SCAN+rVV10 by independent particles, moved to HSE06's gap, without excitons, local fields, phonons or spin–orbit coupling", "program": "dft", "known_error": "In our tests on three crystals of molecules or rare-gas atoms the refractive index was 6 to 9% too high, partly because their relaxed cells are denser than the measured ones."}, "notes": ["Local fields, which are strong in a molecule or a molecular ion, would lower the index most along its bonds, and can halve the birefringence.", "The onsets rest on HSE06's gap, which is too narrow in such crystals, and leave out excitons, which lower a real edge and so take back much of that error, or reverse it. In our two tests, that gap lay 0.3 and 0.4 eV above the measured edge of absorption.", "Coordinates of k are in the reciprocal axes of the conventional cell.", "The remaining notes are on the crystal's structure and ground state.", "In a crystal of molecules, the gap in r²SCAN+rVV10 was typically 35 to 45% narrower than by G₀W₀ in our tests."], "structure": {"cell": {"a": 5.067, "b": 5.498, "c": 7.623, "beta": 94.83}, "sites": [["C", "2a", 0.0458, 0, 0.2077], ["C", "2a", 0.2487, 0.8129, 0.2376], ["H", "2a", -0.0298, 0.0451, 0.3336], ["H", "2a", 0.1341, 0.1589, 0.1504], ["B", "2a", 0.371, 0.9581, 0.7212], ["N", "2a", 0.4057, 0.6649, 0.2595], ["F", "2a", 0.1552, 0.4102, 0.9072], ["F", "2a", 0.162, 0.0531, 0.6156], ["F", "2a", 0.3049, 0.9096, 0.8887], ["F", "2a", 0.4826, 0.7594, 0.6457]], "relaxed_in": "r²SCAN+rVV10", "starting_structure": "a measured one from the Crystallography Open Database"}, "values": {"refractive_index_at_long_wavelengths": 1.47, "electronic_permittivity": 2.15, "refractive_index_at_589_nm": 1.48, "refractive_index_at_589_nm_by_polarisation": {"at 12° from c": 1.4, "along b": 1.51, "at 16° from a": 1.52}, "birefringence_at_long_wavelengths": 0.121, "birefringence_at_589_nm": 0.128, "abbe_number": 72, "onset_of_direct_absorption_at_1_per_μm_eV": 8.05, "onset_above_band_gap_eV": 0.12, "onset_of_direct_absorption_at_10_per_μm_eV": 8.45, "direct_absorption_at_589_nm_per_μm": 0, "efficiency_of_an_ideal_solar_cell_0.5_μm_thick_by_direct_absorption_percent": 0.0}, "ground_state": {"method": "r²SCAN+rVV10", "program": "dft", "energy_above_hull_meV_per_atom": 282, "magnetic_order": "none"}, "notes_on_the_results": {"notes": ["Every transition is moved up by 1.50 eV, which makes the least direct gap 7.97 eV, as in HSE06. The band gap in HSE06 is 7.92 eV, and without phonons nothing is absorbed between the two.", "The transition across r²SCAN+rVV10's least direct gap, at a point near k = (0.11, 0, 0.31), is weak: its Kane energy 2|p|²/m is 0.03 eV, as a mean over polarisations. The first transition at that point whose mean Kane energy is 1 eV or more lies 0.82 eV higher.", "Some polarisation reaches 1 per μm at 7.98 eV, and at 8.08 eV all of them do, a spread of 0.10 eV. The first polarisation lies along b and the last at 26° from c, 90° apart.", "Up to 15 eV, the mean ε₂, smoothed by 0.1 eV, has peaks of 4.5 at 9.0 eV, 2.3 at 10.3 eV, 0.95 at 11.0 eV and 1.6 at 13.9 eV.", "The remaining notes are on the crystal's structure and ground state.", "Its volume ends 9% smaller than in the measured structure from which it began. The calculation leaves out thermal and zero-point expansion."]}, "run_times": {"this_property": ["HSE06 single point with band energies (20 atoms, 30 k-points, bands at 8 k-points): 21 s on 16 vCPUs (AMD EPYC).", "r²SCAN+rVV10 single point with independent-particle optics (20 atoms, 90 k-points, 45-point k-mesh for the optics, 100 bands, k·p interpolation between the k-points): 23 s on 16 vCPUs (AMD EPYC).", "r²SCAN+rVV10 single point with independent-particle optics (20 atoms, 90 k-points, 1 k-point for the optics, 37 empty bands): 20 s on 16 vCPUs (AMD EPYC).", "Together these used 17 vCPU-minutes."]}}